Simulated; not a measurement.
{"formula": "FeIrAl2", "space_group": "Fm-3m", "property": "magnetocrystalline anisotropy and orbital moments", "method": {"name": "r²SCAN with spin–orbit coupling, in the projected form, by second variation, summed by tetrahedra", "program": "dft", "known_error": "On 20 ferromagnetic metals in our tests, given their measured structures and orders, it had the measured easy direction for 16 and the anisotropy constant within a factor of two for 10, but another order can reverse its sign. r²SCAN has no unique form for spins that can tilt. On 60 random magnets with small cells, in the DFT code but with smearing, older PAW data and coarser k-meshes, the spin–orbit part in its multicollinear form, which we trust less, differed from the projected form's by a median of 21%, and had the other sign for 6. In the projected form, second variation came within 10% of self-consistent runs for 56 of the 58 of those that had both."}, "notes": ["In the calculated order, spins are opposed in half of the Fe–Fe pairs at 4.16 Å and in all at 5.88 Å. The real crystal's pattern can be another.", "With so heavy an element, second variation can be a third off a self-consistent result.", "The anisotropy is for 0 K, and includes the dipolar energy. We haven't tested the orbital moments against measurements.", "The remaining notes are on the crystal's structure and ground state.", "r²SCAN puts the magnetic metals Cr, Fe and Co too low in energy beside many of their compounds, so one that has been made can seem unstable, most of all where that element is among its competing phases.", "r²SCAN can give a metal moments that are too large, or that the real one lacks, and can choose the wrong order."], "structure": {"cell": {"a": 5.88}, "sites": [["Fe", "4a", 0, 0, 0], ["Ir", "4b", 0.5, 0.5, 0.5], ["Al", "8c", 0.25, 0.25, 0.25]], "relaxed_in": "r²SCAN", "starting_structure": "a calculated one from the Open Quantum Materials Database"}, "values": {"anisotropy_constant_MJ_per_m3": 1.02, "anisotropy_energy_meV_per_magnetic_atom": 0.32, "easy_axis": "[1 1 −1]", "direction_is_clear_of_the_k_point_error": true, "orbital_moments_μB": {"spins along [1 1 −1]": {"Fe": 0.024, "Al": -0.004}, "spins along [1 −1 0]": {"Fe": 0.016, "Al": 0.002}}}, "ground_state": {"method": "r²SCAN", "program": "dft", "energy_above_hull_meV_per_atom": 40, "magnetic_order": "antiferromagnetic"}, "notes_on_the_results": {"notes": ["Spin–orbit coupling is added to the collinear state by second variation. In r²SCAN the spin moments within atomic spheres are Fe ±1.28 μB.", "The easy axis is [1 1 −1]. Spins at right angles to it, along [1 −1 0], cost 0.323 meV per magnetic atom more, so K = 1.02 MJ/m³, to within about 0.17 from the k-points and how they are summed. The order has less symmetry than the crystal, and this is for the domain whose spins are reversed by the shortest step along [110] and kept by that along [011].", "In meV per magnetic atom, the energy along [1 −1 0] less that along [1 1 −1] is made of +0.233 from spin–orbit coupling in second variation with smearing, +0.096 from removing the smearing and −0.006 from the dipolar fields between the atoms (without a sample's shape). Half the change in each element's spin–orbit energy is Fe +0.026, Ir +0.033, Al +0.001. That splits what two elements cause together equally between them, and would add up to the first part if second order were exact. Here the shares add up to +0.060, which is far from it, so they are at best a rough guide to which element causes the anisotropy.", "Orbital moments are means over a site's atoms, projected on orthogonalised (Löwdin) atomic orbitals, in second variation, and positive where parallel to the atom's spin.", "The dipolar part is summed over the spin density of the run without spin–orbit coupling. It leaves out each atom's field on itself, taking an atom to be all the points that lie nearest to it. With touching spheres as the atoms, it would be −0.007 meV per magnetic atom, in place of −0.006.", "In its projected form, r²SCAN sees the spin density only along the direction that is being tested, so a tilt of the spins away from that direction has no exchange field.", "By the DFT code's own check, second variation's spin–orbit part may be off even in sign, through terms of higher order in the coupling or too coarse a k-mesh.", "The finest k-mesh has 10,584 points. The directions' energies are summed on it by tetrahedra, which have no smearing but converge more slowly with the k-mesh. The density, the spin and orbital moments and the elements' shares have a Gaussian smearing of 0.1 eV. The PAW data and the cutoff, of 627 eV, are the defaults of the DFT code."]}, "run_times": {"this_property": ["r²SCAN single point (8 atoms, 392 k-points, spin-polarised): 18 s on 4 vCPUs (Intel Xeon).", "NumPy and SciPy, dipolar sum over the spin density: 5 s on 4 vCPUs (Intel Xeon).", "r²SCAN single point with force-theorem magnetic anisotropy, continued from the converged state, 3 runs (8 atoms, 392 k-points, spin-polarised): from 38 s to 3.6 min (10,584-point k-mesh for the non-self-consistent bands) on 4 vCPUs (Intel Xeon), summing to 6.5 min.", "Together these used 27 vCPU-minutes."]}}